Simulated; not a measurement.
{"formula": "BaSi2", "space_group": "Pnma", "property": "effective masses", "method": {"name": "r²SCAN without spin–orbit coupling or phonons, as the bare bands' conductivity masses, averaged over each edge's carriers at 300 K", "program": "The DFT code and BoltzTraP2 26.3.1", "known_error": "In our tests against HSE06 with spin–orbit coupling, r²SCAN's mean masses were 8% off for the electrons of 12 semiconductors and 13% off for the holes of nine, which were mostly too light."}, "notes": ["A carrier's mass is the harmonic mean over directions.", "The distance to the next band is the least at one k-point, among the states within 0.1 eV of the edge.", "Coordinates of k are in the reciprocal axes of the conventional cell."], "caution": "The crystal's structure or ground state is in some doubt; see the notes after the results.", "structure": {"cell": {"a": 9.021, "b": 6.762, "c": 11.601}, "sites": [["Ba", "4c", 0.0141, 0.25, 0.1923], ["Ba", "4c", 0.3418, 0.25, 0.9048], ["Si", "4c", 0.1981, 0.25, 0.4666], ["Si", "4c", 0.4141, 0.25, 0.5897], ["Si", "8d", 0.1947, 0.0734, 0.6445]], "relaxed_in": "r²SCAN", "starting_structure": "a measured one from the Crystallography Open Database"}, "values": {"electron_mass_mₑ": 0.61, "electron_masses_by_direction_mₑ": {"along c": 0.48, "along b": 0.54, "along a": 1.1}, "electron_density_of_states_mass_mₑ": 1.2, "effective_density_of_conduction_states_at_300_K_per_cm3": 3.2e+19, "conduction_bottom_at": "zone-boundary point k = (0, 0.5, 0.5)", "distance_to_the_next_conduction_band_eV": 0.0, "hole_mass_mₑ": 0.67, "hole_masses_by_direction_mₑ": {"along a": 0.43, "along c": 0.92, "along b": 0.94}, "hole_density_of_states_mass_mₑ": 1.0, "effective_density_of_valence_states_at_300_K_per_cm3": 2.6e+19, "valence_top_at": "near k = (0, 0.31, 0)", "distance_to_the_next_valence_band_eV": 0.07}, "ground_state": {"method": "r²SCAN", "program": "dft", "energy_above_hull_meV_per_atom": 0, "magnetic_order": "none"}, "notes_on_the_results": {"notes": ["Two bands meet at the conduction bottom.", "The remaining notes are on the crystal's structure and ground state.", "The crystal's relaxation moved far from the starting structure.", "At its size, the gap in r²SCAN is typically 20 to 40% too narrow, by our tests, and can be under half the real one."]}, "run_times": {"this_property": ["r²SCAN single point with band energies, 6 runs (24 atoms, 18 k-points): from 17 s (bands at 20 k-points) to 2.1 min (bands at 320 k-points) on 16 vCPUs, summing to 6.9 min.", "BoltzTraP2, band interpolation and Boltzmann transport (24 atoms, 10 bands, 621 irreducible k-points): 8 s on 4 vCPUs (AMD EPYC).", "Together these used 1.8 vCPU-hours."]}}